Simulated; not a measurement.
{"formula": "Cr2MnAuN", "space_group": "Pmm2", "property": "relaxed structure and formation energy", "method": {"name": "r²SCAN", "program": "our DFT code", "known_error": "On magnetic metals in our tests, it missed measured formation enthalpies by 0.08 eV per atom and volumes by 2% on average. Its competing phases and elements may have used any of our builds. Put on one zero, their energies agreed within 0.13 meV per atom in nine of ten, but about one magnetic run in fifty ended in another state."}, "notes": ["A learned potential took the relaxation's first steps, and DFT finished it. No distortion of lower symmetry was looked for, except any that an order of spins or orbitals brings, so the crystal may be unstable against one.", "The values with spin–orbit coupling rest on a further run, with no atom moved and the spins started along c. All the others leave it out. In our tests on six compounds, our DFT code and VASP differed by 0.01 eV per atom on average in the coupling's effect on the formation energy.", "The hull is built from a list of measured and predicted phases of these elements, in the same method. Most of those were relaxed by a learned potential and then loosely by DFT, which in a few left the potential's cell as it was.", "In our tests the cohesive energies of 22 transition metals missed by 0.4 eV per atom on average, and a compound carries its elements' errors in proportion.", "The states at the Fermi level are averaged over about 0.1 eV.", "A label such as Cr1 counts that element's sites, in the structure's order.", "Our list of phases has no other structure of this formula, so none was compared.", "r²SCAN can give a metal moments that are too large, or that the real one lacks, and can choose the wrong order.", "r²SCAN's large moments on Cr made several metals' volumes over 5% too large in our tests.", "r²SCAN puts the magnetic metals Cr, Fe and Co too low in energy beside many of their compounds, so this crystal's energy above the hull may be too high."], "values": {"formation_energy_eV_per_atom": -0.471, "energy_above_hull_meV_per_atom": 12, "cohesive_energy_eV_per_atom": 4.15, "band_gap_eV": 0.0, "states_at_fermi_level_per_eV_per_atom": 0.26, "unenhanced_sommerfeld_coefficient_mJ_per_K2_per_mol_of_atoms": 0.6, "density_g_per_cm3": 9.45, "volume_Å3_per_atom": 13.0, "magnetic_order": "antiferromagnetic", "kind_of_order_is_decided_in_this_method": true, "net_moment_μB_per_formula_unit": 0.0, "formation_energy_with_spin_orbit_eV_per_atom": -0.484, "band_gap_with_spin_orbit_eV": 0.0, "states_at_fermi_level_with_spin_orbit_per_eV_per_atom": 0.26, "dimensions_of_bonding": 3, "is_polar": true, "nearest_neighbours_Å": {"Cr–N": 2.0, "Mn–N": 2.02, "Mn–Au": 2.76}, "neighbours": {"Cr1": "2 N at 2.00 and 2.03 Å (180° apart), 4 Cr (2 at 2.74 and 2 at 2.94 Å), 4 Mn (2 at 2.79 and 2 at 2.92 Å) and 4 Au at 2.84 Å", "Cr2": "2 N at 2.01 Å (171° apart), 4 Cr (2 at 2.74 and 2 at 2.94 Å), 4 Au (2 at 2.77 and 2 at 2.93 Å) and 4 Mn at 2.85 Å", "Mn": "2 N at 2.02 Å (176° apart), 4 Au (2 at 2.76 and 2 at 2.93 Å) and 8 Cr (2 at 2.79, 4 at 2.85 and 2 at 2.92 Å)", "Au": "4 Mn (2 at 2.76 and 2 at 2.93 Å) and 8 Cr (2 at 2.77, 4 at 2.84 and 2 at 2.93 Å) [cuboctahedron]", "N": "4 Cr (1 at 2.00, 2 at 2.01 and 1 at 2.03 Å) and 2 Mn at 2.02 Å [NCr₄Mn₂ octahedron, angles 86 to 94°]"}, "shortest_distances_of_other_pairs_Å": {"Mn–Mn": 4.0, "Au–Au": 4.0}, "lowest_mixture_of_other_formulas": [{"formula": "MnAu", "space_group": "P4/mmm", "share_of_atoms": 0.4, "formation_energy_eV_per_atom": -0.345, "structure_is_from": "the Materials Project"}, {"formula": "CrN", "space_group": "Fm-3m", "share_of_atoms": 0.4, "formation_energy_eV_per_atom": -0.862, "structure_is_from": "the Materials Project"}, {"formula": "Cr", "share_of_atoms": 0.2}], "energy_above_that_mixture_meV_per_atom": 12}, "structure": {"cell": {"a": 3.999, "b": 4.029, "c": 4.034}, "sites": [["Cr", "1a", 0, 0, 0], ["Cr", "1c", 0.5, 0, 0.4656], ["Mn", "1b", 0, 0.5, 0.5232], ["Au", "1d", 0.5, 0.5, 0.994], ["N", "1a", 0, 0, 0.5036]], "relaxed_in": "r²SCAN", "before_relaxation": {"source": "a calculated one from the Alexandria database", "space_group": "P4/mmm", "cell": {"a": 3.961, "c": 3.975}, "sites": [["Cr", "2e", 0, 0.5, 0.5], ["Mn", "1a", 0, 0, 0], ["Au", "1c", 0.5, 0.5, 0], ["N", "1b", 0, 0, 0.5]]}}, "notes_on_the_results": {"notes": ["The crystal's relaxation began in space group P4/mmm with 5 atoms in the primitive cell, and didn't keep that symmetry.", "The formation energy is relative to antiferromagnetic bcc Cr, antiferromagnetic δ-Mn (lower in r²SCAN than its usual form), fcc Au and N₂ molecules.", "Its electrons could fill whole bands, but these overlap the next by at least 1.27 eV."]}, "run_times": {"relaxation_and_ground_state": ["The learned potential PET-OMat, first guess at the structure, which DFT may not use (5 atoms): 6 s on 4 vCPUs (Intel Xeon).", "Our DFT code, r²SCAN single point, 14 runs (spin-polarised): from 10 s (5 atoms, 490 k-points, light settings) to 45 s (10 atoms, 294 k-points, light settings) on 4 vCPUs, summing to 5.6 min.", "Our DFT code, r²SCAN single point, 3 runs (10 atoms, spin-polarised): from 6 s (245 k-points, light settings) to 11 s (648 k-points) on 16 vCPUs (AMD EPYC), summing to 28 s.", "Our DFT code, r²SCAN relaxation, 2 runs (5 atoms, 588 k-points, spin-polarised, 6 steps): 16 to 25 s each on 4 vCPUs.", "Our DFT code, r²SCAN relaxation, 4 runs (10 atoms, spin-polarised): from 13 s (300 k-points, 6 steps) to 41 s (294 k-points, 7 steps) on 16 vCPUs, summing to 88 s.", "Our DFT code, r²SCAN single point with band energies (10 atoms, 648 k-points, bands at 292 k-points, spin-polarised): 34 s on 16 vCPUs (AMD EPYC).", "Our DFT code, r²SCAN single point with density of states (10 atoms, 144 k-points, 1,152-point k-mesh for the density of states, spin-polarised): 13 s on 16 vCPUs (AMD EPYC).", "Our DFT code, r²SCAN+SOC single point with density of states (10 atoms, 144 k-points, 1,152-point k-mesh for the density of states): 47 s on 16 vCPUs (AMD EPYC).", "Together these used 82 vCPU-minutes."]}}